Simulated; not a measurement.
{"formula": "Sr2Y4Sb3N2", "space_group": "I4/mmm", "property": "optical response and colour of a metal", "method": {"name": "r²SCAN+rVV10", "program": "dft", "known_error": "In our tests on 21 metals, its reflectance near 633 nm missed the measured one by 4 percentage points in the median, but by 19 to 28 in copper, TiN and AuAl₂, and in an earlier test by 38 in VN."}, "notes": ["The spectrum is that of independent particles, without local fields or spin–orbit coupling. The free electrons' damping isn't calculated, but taken as 0.1 eV. The transitions between bands are smeared by 0.1 eV, and their lifetimes, which would smooth peaks and dips, are left out.", "A reflectance is a flat surface's at normal incidence, and the colour is that of its mirror reflection in daylight. They and ε are means over polarisations. The film is free-standing and has that mean ε, and the sunlight is AM1.5G. The sphere is far smaller than the wavelength, and a value for a range is a mean over photon energy.", "The lowest plasmon is taken as the first energy at which ε₁ rises through zero with an ε₂ under 2, or under 5 if that zero is sharp. The strongest peak of energy loss can lie far higher. Over 8 eV ε₁ often grazes zero, so the plasmon can be many eV wide, and another zero could have counted. Its energy hasn't been tested against measurement."], "values": {"unscreened_plasma_energy_of_free_electrons_eV": 1.75, "least_unscreened_plasma_energy_over_polarisations_eV": 0.23, "polarisation_of_plasmon_and_onset": "across c", "lowest_plasmon_eV": 13.99, "interband_onset_eV": null, "reflectance_percent": {"450 nm": 33, "550 nm": 29, "633 nm": 30, "650 nm": 31}, "permittivity_at_633_nm": {"ε1": 8.0, "ε2": 6.3}, "interband_ε2": {"0.5 eV": 5.6, "0.75 eV": 6.5, "1 eV": 4.8, "1.25 eV": 4.5, "1.5 eV": 5.5, "2 eV": 6.0, "3 eV": 9.2, "5 eV": 8.3}, "colour_CIELAB": {"L*": 61, "a*": 2, "b*": -5, "C*": 5}, "sunlight_absorbed_by_an_opaque_piece_percent": 69, "daylight_through_a_10_nm_film_percent": 52, "width_of_hyperbolic_range_eV": 0.08, "absorption_of_a_small_sphere_in_water_um2_per_um3": {"400 to 700 nm": 8.7, "700 to 1350 nm": 4.3}, "mean_interband_ε2_from_800_to_2500_nm": 5.2}, "structure": {"cell": {"a": 4.724, "c": 25.586}, "sites": [["Sr", "4e", 0, 0, 0.3061], ["Y", "8g", 0, 0.5, 0.082], ["Sb", "2a", 0, 0, 0], ["Sb", "4e", 0, 0, 0.1711], ["N", "4e", 0, 0, 0.4081]], "relaxed_in": "r²SCAN+rVV10", "starting_structure": "a calculated one from the Alexandria database"}, "ground_state": {"method": "r²SCAN+rVV10", "program": "dft", "energy_above_hull_meV_per_atom": 107, "magnetic_order": "none"}, "notes_on_the_results": {"notes": ["The free electrons' plasma energy is 1.75 eV (2.1 across c and 0.2 along c). The plasmon is given for light polarised across c, where the crystal conducts best. That polarisation's ε₁ first rises through zero at 0.63 eV, but with an ε₂ of 6.9 that is too damped to count as a plasmon. The lowest zero that is sharp, or has little loss, is the plasmon at 13.99 eV.", "Up to 8 eV, the mean ε₂ of the transitions between bands has local peaks of 6.5 at 0.7 eV, 6.7 at 1.8 eV and 11 at 3.2 eV. For light polarised across c, the ε₂ of the transitions between bands is already over 1 at 0.3 eV, the lowest energy that is looked at, so no onset is given. A clear window, in which it stays under 1 just above the plasmon, is looked for only where the plasmon lies under 5 eV.", "Between 0.5 and 5 eV, a small sphere of it in water absorbs with its most prominent peak at 0.61 eV, where its cross-section for each volume is 5.5 μm² per μm³ and ε is −0.53 + 7.1i for the polarisation that absorbs most. By 5 eV that cross-section has risen further, to 49. The sphere's plasmon needs ε₁ near −3.5 and a small ε₂.", "From 0.3 eV, the lowest energy that is looked at, to 0.38 eV the crystal is hyperbolic: ε₁ is negative for one polarisation and positive for another, and in both larger in size than ε₂. The loss matters least at 0.30 eV, where ε is −28 + 19i across c and 16 + 0.96i along c. Its upper end is set by the negative ε₁, and just beyond it ε is −13 + 14i across c."]}, "run_times": {"this_property": ["r²SCAN+rVV10 single point with independent-particle optics (11 atoms, 243 k-points, 171 bands, k·p interpolation between the k-points): 1.9 min on 4 vCPUs (Intel Xeon)."]}}